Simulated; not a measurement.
{"step": "CH3CH(CH3)NC(CH3)NC(CH2)CH3* + O* → CH3CH(CH3)NC(CH3)NC(CH2)CH2* + OH*", "face": "Cu(111)", "about": "Part of a network of reactions for the thermal atomic layer deposition of Cu on itself. The slab was cut from the crystal at rev-vdW-DF2's lattice (a = 3.608 Å), and is 6.2 Å thick, with its lowest 50% of atoms held. In rev-vdW-DF2's tests of this slab with Cl, CO and an adatom, a finer k-mesh than the energies' moved an energy of adsorption by up to 0.02 eV (1.4%), a wider cell (where the site was the same) by 0.03 eV (2.2%), and more held layers by 0.04 eV (3.0%), where the percentages are of those energies' mean size.", "method": "Plane-wave PAW DFT in our DFT code. rev-vdW-DF2 made the structures and vibrations, from starts that learned potentials proposed, and r²SCAN+rVV10, optB88-vdW and RPBE are single points on those structures. optB88-vdW is close kin to rev-vdW-DF2, so their agreement shows little, and RPBE has no dispersion, so it binds large fragments too weakly. A star marks what is adsorbed. Each fragment is alone in its cell on a clean face, where a film that grows is crowded and rough. Energies are electronic, with no zero-point energy unless they say so. The slab is Cu100, with its lowest 50 atoms held, in a cell of 1.41 nm² by 25 Å, with a dipole correction. Its k-mesh is 2×2 shifted for structures and 3×3 shifted for energies, which are extrapolated from a Gaussian smearing of 0.2 eV. Each energy had a search for lower electronic states. rev-vdW-DF2's also tested for a magnet, and the other methods have spin only where it found one. Wavenumbers are with the slab held still, so by the reduced mass the stretch of a bond to one of its atoms is too low, by up to about half where that atom is much the lighter. Reactants and products are each at their lowest found, and apart, from runs that aren't among those timed here. Atoms count as bonded within 1.22 times the sum of their covalent radii plus 0.1 Å, and hollows of different stacking aren't told apart.", "search": "The learned potential PET-MAD began 18 scans and 40 guesses with the bonds half made, and refined the lowest, which it also tried at 24 other places. Another learned potential climbed from 32 copies of the lowest tops. DFT tried 4 of the lowest paths, and a lower one may exist. Moves between sites and conformers are taken to be faster than the step. One calculator jumped between all these structures, which is the likely cause of any warning on its trajectory's energy.", "known_errors": ["Against 15 barriers of small molecules on Ru, Rh, Ir and NiAl, derived from measurements (three are those of functionals that match molecular beams, one of them RPBE), the mean absolute error was 0.41 eV (46% of the mean size) in rev-vdW-DF2, 0.50 (55%) in r²SCAN+rVV10, 0.35 (39%) in optB88-vdW and 0.16 (18%) in RPBE. On average rev-vdW-DF2 put the 7 from the gas 0.56 eV (77%) too low, the 5 splittings on the surface 0.29 eV (31%) too low and the 3 recombinations 0.28 eV (22%) too high. In rev-vdW-DF2, 29 differences between them of over 0.2 eV (0.87 on average) were 58% off, and 86% had the right sign. So rev-vdW-DF2 missed our pass mark (0.2 eV and 25%, with differences under 50% off and 85% right in sign). RPBE met it. Trends between faces are barely tested. No measured case had a halogen, a precursor or a large ligand, or was on Mo or a silicide.", "A random 162 steps were searched again on PET-MAD alone, about three times as hard and from another seed. In rev-vdW-DF2 its top was over 0.1 eV lower (about 14% of a typical barrier) in 24, and that much higher in 11. Only 10 of the lower ones were converged saddles that lead to the products, and those were at most 0.5 eV lower.", "As a test of the program alone, VASP made r²SCAN+rVV10 single points on the same structures for 1099 steps of smaller fragments without spin. Its barriers differed from our DFT code's by a mean 0.004 eV (0.6% of their mean size), and by at most 0.03."], "outcome": "The top is a saddle that was converged on DFT's forces, with a negative curvature along its mode. DFT relaxations from its two sides gave the structures before and after it. Those could stop at 0.05 eV/Å, so either may be a shelf and no true minimum.", "top_above_the_reactants_eV": {"rev-vdW-DF2": 0.38, "r²SCAN+rVV10": 0.44, "optB88-vdW": 0.4, "RPBE": 0.39, "range": "0.06 eV, 15% of their mean size (0.06 eV without RPBE)"}, "reaction_energy_eV": {"rev-vdW-DF2": -0.24, "r²SCAN+rVV10": -0.37, "optB88-vdW": -0.18, "RPBE": -0.03, "range": "0.34 eV, 166% of their mean size (0.19 eV without RPBE)", "signs": "too near zero to tell"}, "rates": {"about": "By transition-state theory, at kT/h over the highest in free energy of the top and the two sides, with no tunnelling, diffusion or count of equivalent paths. Where two fragments meet, a constant is per site, and is to be multiplied by both coverages. The adsorbate's atoms vibrate harmonically on a rigid slab, with imaginary modes and those under 50 cm⁻¹ raised to that, which understates the entropy of what is loosely bound.", "°C": [200, 300, 400], "forward": {"rev-vdW-DF2_zero_point_change_to_the_top_eV": -0.13, "rev-vdW-DF2_prefactor_over_the_top_at_300_°C_per_s": "1.0e+12", "log10_rate_constant_per_s": {"rev-vdW-DF2": [9.4, 9.9, 10.2], "r²SCAN+rVV10": [8.8, 9.4, 9.8], "optB88-vdW": [9.1, 9.7, 10.0], "RPBE": [9.3, 9.8, 10.1], "range": [0.6, 0.5, 0.4], "range_without_RPBE": [0.6, 0.5, 0.4]}}, "backward": {"rev-vdW-DF2_zero_point_change_to_the_top_eV": -0.08, "rev-vdW-DF2_prefactor_over_the_top_at_300_°C_per_s": "2.4e+12", "log10_rate_constant_per_s": {"rev-vdW-DF2": [6.7, 7.6, 8.3], "r²SCAN+rVV10": [4.6, 5.9, 6.9], "optB88-vdW": [7.0, 7.9, 8.5], "RPBE": [8.8, 9.4, 9.8], "range": [4.2, 3.5, 2.9], "range_without_RPBE": [2.4, 2.0, 1.6]}}}, "in_rev-vdW-DF2": {"apart": {"CH3CH(CH3)NC(CH3)NC(CH2)CH3*": "C to 1 Cu; N to 2 Cu; N to 1 Cu", "O*": "O to 3 Cu", "CH3CH(CH3)NC(CH3)NC(CH2)CH2*": "C to 1 Cu (×3); N to 2 Cu; N to 1 Cu", "OH*": "O to 3 Cu"}, "along_the_path": {"before": {"eV_against_the_top_on_the_structures_mesh": -0.38, "parting_C5–H8_Å": 1.11, "forming_H8–O26_Å": 2.09, "bonded": "C to 1 Cu; N to 1 Cu (×2); O to 3 Cu"}, "top": {"eV_against_the_top_on_the_structures_mesh": 0.0, "parting_C5–H8_Å": 1.4, "forming_H8–O26_Å": 1.21, "bonded": "C to 1 Cu; N to 1 Cu (×2); O to 3 Cu"}, "after": {"eV_against_the_top_on_the_structures_mesh": -0.14, "parting_C5–H8_Å": 1.97, "forming_H8–O26_Å": 1.0, "bonded": "C to 1 Cu; N to 1 Cu (×2); O to 3 Cu"}}, "at_the_top": {"bonds_to_the_slab_Å": {"C1–Cu(s)": [2.07], "N9–Cu(s)": [2.01], "N15–Cu(s)": [2.02], "O26–Cu(s)": [1.94, 1.96, 1.97]}, "own_bonds_Å": {"C1–C4": 1.45, "C4–C5": 1.42, "C5–H8": 1.4, "C4–N9": 1.37, "N9–C10": 1.38, "C10–C11": 1.51, "C10–N15": 1.31, "N15–C16": 1.48, "C16–C18": 1.53, "C16–C22": 1.53, "H8–O26": 1.21}, "bader_charge_e": -1.28, "bader_charges_e": {"C1": -0.2, "C4": 0.43, "C5": -0.17, "N9": -1.14, "C10": 1.01, "C11": 0.02, "N15": -1.12, "C16": 0.32, "C18": 0.02, "C22": 0.02, "O26": -1.05}, "work_function_eV": {"clean": 5.04, "with_it": 4.06}, "d_band_centre_of_the_bonded_atoms_when_clean_eV": -2.45, "largest_move_of_a_slab_atom_Å": 0.18, "wavenumbers_cm-1": "1139i 19 74 77 84 94 133 164 181 209 212 234 242 269 299 311 321 328 355 394 407 448 493 527 574 577 604 632 663 708 780 841 887 891 900 931 941 975 999 1005 1011 1072 1109 1121 1158 1231 1233 1267 1291 1313 1331 1344 1352 1355 1366 1411 1418 1427 1434 1438 1451 1456 1465 1538 2744 2897 2936 2939 2964 2999 3003 3010 3015 3029 3037 3042 3072 3099", "structure_Å": "C1 0.00 0.00 2.03; H2 0.98 0.08 2.51; H3 -0.54 0.96 2.10; C4 -0.81 -1.10 2.53; C5 -0.25 -2.15 3.30; H6 -0.93 -2.83 3.81; H7 0.68 -1.93 3.84; H8 0.10 -3.01 2.25; N9 -2.09 -1.19 2.04; C10 -3.07 -1.83 2.76; C11 -3.19 -1.43 4.22; H12 -3.97 -0.66 4.29; H13 -3.48 -2.26 4.87; H14 -2.26 -0.99 4.58; N15 -3.91 -2.60 2.13; C16 -5.06 -3.27 2.80; H17 -5.64 -3.68 1.95; C18 -4.60 -4.49 3.60; H19 -3.97 -5.14 2.98; H20 -4.04 -4.22 4.50; H21 -5.48 -5.08 3.91; C22 -6.04 -2.37 3.55; H23 -6.22 -1.44 2.98; H24 -5.71 -2.11 4.56; H25 -7.00 -2.89 3.63; O26 0.26 -3.62 1.23; Cu(s) 0.29 -0.60 0.07; Cu(s) -2.37 -0.69 0.11; Cu(s) -3.68 -2.95 0.15; Cu(s) 0.22 -5.23 0.09; Cu(s) -1.11 -2.93 0.00; Cu(s) 1.59 -2.86 0.04"}}, "notes": ["Whatever has over nine atoms other than H is in a wider cell than the rest. Each energy is taken against its own cell's clean slab."], "run_times": ["a search for a fragment's poses with the learned potential PET-MAD (125 atoms): 1,484 s on 16 vCPUs (Intel Xeon).", "a search for a step's saddles with the learned potential PET-MAD (126 atoms): 844 s on 16 vCPUs (AMD EPYC).", "rev-vdW-DF2 search for a saddle and its ends in our DFT code, with the learned potential PET-MAD choosing the steps, 2 runs (126 atoms): 942 to 1,691 s each on 16 vCPUs (AMD EPYC).", "rev-vdW-DF2 relaxation of a slab in our DFT code (100 atoms): 52 s on 16 vCPUs (AMD EPYC).", "rev-vdW-DF2 single point on a slab in our DFT code, with a search for lower electronic states, 2 runs (100 atoms): 39 to 812 s each on 16 vCPUs (AMD EPYC, Intel Xeon).", "r²SCAN+rVV10 single point on a slab in our DFT code, with a search for lower electronic states, 2 runs (100 to 126 atoms): 264 to 414 s each on 16 vCPUs (AMD EPYC).", "optB88-vdW single point on a slab in our DFT code, with a search for lower electronic states, 2 runs (100 to 126 atoms): 194 to 199 s each on 16 vCPUs (AMD EPYC, Intel Xeon).", "RPBE single point on a slab in our DFT code, with a search for lower electronic states, 2 runs (100 to 126 atoms): 91 to 118 s each on 16 vCPUs (AMD EPYC, Intel Xeon).", "searches for saddles and their ends with a learned potential, and not DFT (126 atoms): 21 s on one shared H100.", "a run of our DFT code that needed more memory (126 atoms): 1,216 s on 16 vCPUs (Intel Xeon).", "rev-vdW-DF2 single point on a slab in our DFT code, with a search for lower electronic states (126 atoms): 718 s on 32 vCPUs (Intel Xeon).", "rev-vdW-DF2 force constants of an adsorbate by finite differences in our DFT code, 5 runs (126 atoms): 895 to 1,713 s each on 16 vCPUs (AMD EPYC, Intel Xeon)."]}